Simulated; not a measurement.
{"formula": "SrSiO3", "space_group": "C2/c", "property": "point defect", "of": {"defect": "interstitial Si"}, "method": {"name": "r²SCAN supercell at one k-point, searched from several starting structures in PBEsol, corrected for its size, and set against HSE06's band edges", "program": "VASP 6.6.1, with our DFT code for the band edges and the permittivity, and pydefect 0.10.1 for the correction", "known_error": "This sort of defect wasn't checked systematically, but donors' levels deeper than 0.1 eV were 0.4 eV from measured ones on average, and anion vacancies' 0.6 eV; formation energies were 0.5 eV off for Schottky and Frenkel pairs, nearly all in halides, and a like calculation of neutral oxygen vacancies was 0.8 eV off."}, "notes": ["Charges from +4 to 0 were calculated, in a supercell of 90 atoms whose images lie 10.9 Å apart. There, at one mean-value k-point, away from Γ, VASP relaxed 19 defect structures with PBEsol, and then, with r²SCAN, the best at each charge that the defect held. A relaxation stops, often at its first step in the second functional, once it is predicted to gain under 4 meV more in the first or 8 meV in the second, and that gain is counted. One that runs out of steps may have up to 50 meV left. The size correction (after Kumagai and Oba) uses a static permittivity of 6.4 to 7.6 by axis.", "The remaining notes are on the crystal's structure and ground state.", "The gap in r²SCAN is typically 20 to 30% too narrow, by our tests."], "caution": "Some of these results are doubtful; see the notes after them.", "values": {"host_band_gap_eV": 6.42, "stable_charges": [4, 2, 1, 0], "further_charges_may_be_stable": true, "transition_levels": [{"charges": "+4/+2", "above_valence_band_eV": 2.62, "below_conduction_band_eV": 3.79}, {"charges": "+2/+1", "above_valence_band_eV": 4.44, "below_conduction_band_eV": 1.98}, {"charges": "+1/0", "above_valence_band_eV": 4.8, "below_conduction_band_eV": 1.62}], "formation_energy_with_fermi_level_at_valence_band_top_eV": {"+4": -9.36, "+3": -5.95, "+2": -4.11, "+1": 0.33, "0": 5.13}, "formation_energy_with_fermi_level_in_mid_gap_eV": 2.31, "growth_for_these_energies": {"favours_the_defect": "most", "chemical_potentials_from_elements_at_0_K_eV": {"Si": 0.0}, "in_equilibrium_with": ["elemental Si"]}, "opposite_growth": {"chemical_potentials_from_elements_at_0_K_eV": {"Si": -7.43}, "in_equilibrium_with": ["O₂ gas at 1000 K and 1 bar", "solid Sr₂SiO₄ from the Materials Project"], "adds_to_formation_energy_eV": 7.43}, "unpaired_electrons": {"+4": 0, "+2": 0, "+1": 1, "0": 0}, "capture_of_a_carrier": {"charge_before": 1, "captures": "hole", "zero_phonon_line_eV": 4.44, "relaxation_energy_eV": 2.11, "mean_phonon_energy_meV": 49, "huang_rhys_factor": null, "classical_barrier_to_nonradiative_capture_eV": 0.65, "emission_peak_if_radiative_eV": 2.33, "emission_width_at_300_K_eV": 0.88}}, "structure": {"cell": {"a": 12.346, "b": 7.152, "c": 10.892, "beta": 111.61}, "sites": [["Sr", "4c", 0.25, 0.25, 0], ["Sr", "8f", 0.0869, 0.2404, 0.4991], ["Si", "4e", 0, 0.8316, 0.25], ["Si", "8f", 0.1239, 0.4579, 0.2463], ["O", "4e", 0, 0.3686, 0.25], ["O", "8f", 0.0472, 0.0654, 0.8892], ["O", "8f", 0.1067, 0.3105, 0.7482], ["O", "8f", 0.127, 0.4079, 0.105], ["O", "8f", 0.2224, 0.4059, 0.3846]], "relaxed_in": "r²SCAN", "starting_structure": "a measured one from the Crystallography Open Database"}, "ground_state": {"method": "r²SCAN", "program": "our DFT code", "energy_above_hull_meV_per_atom": 0, "magnetic_order": "none"}, "notes_on_the_results": {"notes": ["Aligned by the mean electrostatic potential, HSE06's valence-band top lies 0.80 eV below r²SCAN's, and its conduction-band bottom 0.29 eV above r²SCAN's, whose gap is 5.32 eV with the supercell's settings. Unless it is said below, a deep level stays put while those edges move, so its depth changes by that edge's shift.", "The level (+4/+2) takes more than one electron at once (negative U), and there the charge +3 lies 0.79 eV higher.", "At a charge of +2, it has 3 O at 1.79 Å, and 3 O atoms have moved 0.8 Å towards it. At a charge of +1, with one unpaired electron and 54% of the atoms' spin on one Si, it has 2 O at 1.83 Å, and 2 O atoms have moved 0.6 to 0.7 Å towards it. At a charge of +4, it has 4 O at 1.64 Å, and 3 O atoms have moved 0.7 to 0.8 Å towards it. At a charge of 0, it has 2 O at 1.90 Å, and one O atom has moved 0.8 Å towards it.", "At a charge of +1 the defect can capture a hole from the valence-band top, which frees 4.44 eV. The atoms then move, by 12.6 amu^½ Å in mass-weighted distance, and give 2.11 eV to phonons, so the emission peaks at 2.33 eV. Of that relaxation, 0.45 eV is the correction for the cell's size, mostly for the ions' polarisation beyond it. The motion and its forces are only those within the cell. By the forces that set off that motion, the phonons' mean energy is 49 meV, and so the Huang–Rhys factor is 43. That makes the band 0.76 eV wide at half its height in the cold, and 0.88 eV at 300 K. The two states' parabolas cross 0.65 eV up, which is the classical barrier to capture without light. Any error in HSE06's gap passes into these energies. Stiff modes rule the phonons' mean energy, and far softer ones the atoms' motion, so that Huang–Rhys factor can't be trusted. The hole is taken from its band's edge, though by this method it first traps itself in this crystal, by 0.90 eV, which would lower the zero-phonon line by as much. In our tests in GaN, this method's emission peaks were 0.15 to 0.9 eV too low.", "No run was made at a negative charge, since the search stops where PBEsol shows no level of the defect's own for more electrons, so such a state isn't ruled out.", "O₂ is taken as no richer than at 1000 K and 1 bar, and all else is at 0 K. With the Fermi level less than 2.34 eV above the valence-band top its energy is below zero, so it would form until it had pushed the Fermi level back.", "The size correction reaches 4.4 eV, so the energy at a charge of +4 and +3 is less sure. Each charge's spin was chosen in PBEsol, at a k-point that splits degenerate levels, so a higher one may be the true one. Only its likeliest places were calculated, so a lower one may have been missed. Only the nearest neighbours are listed, so longer bonds may be left out. HSE06 often makes so wide a gap too narrow, by a few tenths of an eV or, in the widest, by over 2 eV, so levels may lie further from one edge or both than is given, and one just inside the true gap may be missed. The edges' error also passes into the formation energies of charged states, and of those with a shallow or localised carrier."]}, "run_times": {"this_property": ["Our DFT code, r²SCAN single point (30 atoms, 24 k-points): 13 s on 4 vCPUs (AMD EPYC).", "Our DFT code, HSE06 single point with band energies (30 atoms, 15 k-points, bands at 1 k-point): 87 s on 16 vCPUs (AMD EPYC).", "Our DFT code, r²SCAN single point with band energies (30 atoms, 48 k-points, bands at 4 k-points): 8 s on 16 vCPUs (AMD EPYC).", "Our DFT code, r²SCAN DFPT Γ-point phonons, permittivity and Born charges with their ground state (30 atoms, 24 k-points, further k-points of its own for the field's response): 66 s on 16 vCPUs (AMD EPYC).", "pydefect, finite-size charge corrections, 22 runs: 2 to 3 s each on 4 vCPUs, summing to 49 s.", "Its runs, timed or not, include those on the perfect crystal, and any on an element, but not those behind its hull of competing phases."]}}